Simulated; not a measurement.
{"formula": "RbNa3S2", "space_group": "C2/m", "property": "relaxed structure and formation energy", "method": {"name": "r²SCAN+rVV10", "program": "dft"}, "notes": ["A learned potential took the relaxation's first steps, and DFT finished it. No distortion of lower symmetry was looked for, except any that an order of spins or orbitals brings, so the crystal may be unstable against one.", "The hull is built from a list of measured and predicted phases of these elements, in the same method. Most of those were relaxed by a learned potential and then loosely by DFT, which in a few left the potential's cell as it was.", "A label such as Rb1 counts that element's sites, in the structure's order.", "The formation energy is relative to bcc Rb, bcc Na and orthorhombic S₈.", "Our list of phases has no other structure of this formula, so none was compared.", "The gap in r²SCAN+rVV10 is typically 20 to 30% too narrow, by our tests."], "structure": {"cell": {"a": 17.977, "b": 4.47, "c": 11.106, "beta": 101.03}, "sites": [["Rb", "2a", 0, 0, 0], ["Rb", "4i", 0.1613, 0, 0.7107], ["Na", "2d", 0, 0.5, 0.5], ["Na", "4i", 0.0447, 0, 0.3177], ["Na", "4i", 0.217, 0, 0.396], ["Na", "4i", 0.324, 0, 0.0362], ["Na", "4i", 0.3789, 0, 0.7908], ["S", "4i", 0.1896, 0, 0.1353], ["S", "4i", 0.357, 0, 0.5391], ["S", "4i", 0.463, 0, 0.2134]], "relaxed_in": "r²SCAN+rVV10", "before_relaxation": {"source": "a calculated one from the Alexandria database", "space_group": "C2/m", "cell": {"a": 18.224, "b": 4.522, "c": 11.347, "beta": 101.3}, "sites": [["Rb", "2a", 0, 0, 0], ["Rb", "4i", 0.1592, 0, 0.7099], ["Na", "2d", 0, 0.5, 0.5], ["Na", "4i", 0.0438, 0, 0.3162], ["Na", "4i", 0.217, 0, 0.3968], ["Na", "4i", 0.3239, 0, 0.035], ["Na", "4i", 0.3773, 0, 0.7892], ["S", "4i", 0.1906, 0, 0.1362], ["S", "4i", 0.3575, 0, 0.5394], ["S", "4i", 0.4637, 0, 0.2124]]}}, "values": {"formation_energy_eV_per_atom": -1.214, "energy_above_hull_meV_per_atom": 70, "cohesive_energy_eV_per_atom": 2.94, "band_gap_eV": 2.37, "gap_is_direct": true, "least_direct_gap_eV": 2.37, "density_g_per_cm3": 2.49, "volume_Å3_per_atom": 24.33, "magnetic_order": "none", "dimensions_of_bonding": 3, "is_polar": false, "nearest_neighbours_Å": {"Na–S": 2.69, "Rb–S": 3.38}, "neighbours": {"Rb1": "6 S (4 at 3.41 and 2 at 3.45 Å) and 2 Na at 3.47 Å [RbS₆ octahedron, angles 82 to 98°]", "Rb2": "6 S (2 at 3.38, 2 at 3.53 and 2 at 3.65 Å) and 5 Na (2 at 3.49, 2 at 3.56 and 1 at 3.66 Å) [RbS₆ trigonal prism; 1 more S at 4.31 Å]", "Na1": "4 S (2 at 2.69 and 2 at 3.12 Å, the nearest two 180° apart) [NaS₄ square, uneven bonds, angles 82 to 98°]", "Na2": "4 S (2 at 2.80 and 2 at 3.09 Å) and 3 Na (2 at 2.99 and 1 at 3.05 Å) [1 more S at 3.59 Å]", "Na3 and Na5": "4 S at 2.71 to 2.85 Å [NaS₄, with angles of 86 to 124°]", "Na4": "4 S (1 at 2.84, 1 at 2.87 and 2 at 2.92 Å) [NaS₄ tetrahedron, angles 100 to 115°]", "S1": "6 Na (2 at 2.75, 2 at 2.84 and 2 at 2.92 Å) and 3 Rb (1 at 3.45 and 2 at 3.65 Å)", "S2": "7 Na at 2.69 to 3.09 Å and 2 Rb at 3.53 Å", "S3": "5 Na at 2.80 to 3.12 Å and 4 Rb (2 at 3.38 and 2 at 3.41 Å)"}, "lowest_mixture_of_other_formulas": [{"formula": "Na2S", "space_group": "Fm-3m", "share_of_atoms": 0.5, "formation_energy_eV_per_atom": -1.271, "structure_is_from": "the Materials Project"}, {"formula": "RbNaS", "space_group": "P4/nmm", "share_of_atoms": 0.5, "formation_energy_eV_per_atom": -1.297, "structure_is_from": "the Materials Project"}], "energy_above_that_mixture_meV_per_atom": 70}, "notes_on_the_results": {"notes": ["Through its 4 S, each Na shares edges with 3 to 7 Na, and corners with 6 to 13 Na (Na–S–Na 100 to 146°). That count leaves out Rb.", "No moments survive from a start with parallel spins.", "The band gap is direct, at Γ. The valence bands are as high at the zone-boundary point k = (0, 0, 0.5), to within 0.01 eV. Here k is in the reciprocal axes of the conventional cell."], "on_the_method": {"known_error": "On compounds with a large volume per atom in our tests, it missed measured formation enthalpies by 0.06 eV per atom and volumes by 1.7% on average. Its competing phases and elements may have used any of our builds. Put on one zero, their energies agreed within 0.13 meV per atom in nine of ten, but about one magnetic run in fifty ended in another state."}}, "run_times": {"relaxation_and_ground_state": ["The learned potential PET-MAD, first guess at the structure, which DFT may not use (18 atoms): 9 s on 4 vCPUs (Intel Xeon).", "r²SCAN+rVV10 single point, 2 runs (18 atoms): 9 s (25 k-points, spin-polarised) and 15 s (108 k-points) on 16 vCPUs (Intel Xeon).", "r²SCAN+rVV10 relaxation (18 atoms, 25 k-points, 5 steps): 8 s on 16 vCPUs (Intel Xeon).", "r²SCAN+rVV10 single point with band energies, 2 runs (18 atoms, 25 k-points): 6 s (bands at 22 k-points) and 10 s (bands at 63 k-points) on 16 vCPUs (Intel Xeon).", "Together these used 13 vCPU-minutes."]}}